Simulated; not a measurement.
{"material": "amorphous SiO₂/largely crystalline HfO₂ with an oxide layer of 50% Lu and 50% Sc", "family": "dipole layers between amorphous silica and largely crystalline hafnia", "design": {"dopant": "Sc", "codopant": "Lu", "share": 50}, "added_cations_1e14_per_cm2": {"Lu": 3.63, "Sc": 3.63}, "method": "Learned potentials made this structure. NEP89 quenched the two films, and PET-MAD relaxed them, and then, with every mass set to 25 u, melted the middle of the stack at 5000 K, held it at 3200 K for 4.5 ps, cooled it to 1400 K in 9 ps and then to 100 K, and relaxed it. r²SCAN at 500 eV (PAW, Γ point, dipole correction) then relaxed it for up to 12 steps, towards 0.12 eV/Å. Atoms tagged 0 stayed where the potentials put them, and those tagged 2 moved as one body. The undoped stacks' and crystalline oxides' values were calculated beforehand in the DFT code, with the same PAW files. A threshold shift is the vacuum step of a blank, which is the same stack with a layer of HfO₂, less this stack's.", "check_against_measurements": "This method missed its check: for six elements, differences between mean shifts were 0.32 V off, where 0.25 was allowed and predicting no change gives 0.44. That supports a large change's direction, and not its size. The other quantities are unchecked. No measured shift was compared for Lu. Measured with Sc alone, in other stacks: −0.05 V for a whole film of its oxide, with fixed charge taken out (Adachi et al., ECS Transactions 11(4), 157, 2007).", "limits": "There is no silicon channel, gate metal or fixed charge, and the layer was put at the interface by hand. The potentials have no explicit long-range electrostatics. PET-MAD's energies favour large dipoles more than r²SCAN's do, so it probably exaggerates differences between layers. The slab's free faces can set its gap. The melt's height is fixed by an assumed volume for each oxide, which the added thickness mostly repeats.", "note": "This is one small glass. Its step scatters from glass to glass by 0.6 to 1.2 V, depending on the layer, so only the mean of many is a prediction. A state's shares are as the DFT code divides it among the atoms, and another division would give other shares.", "zero_of_the_shifts": "The blank only adds HfO₂ to HfO₂, which should shift nothing, yet its vacuum step lies 0.26 ± 0.05 V from that of the stack with no layer, for an unknown cause. So the zero of these shifts is unsure by about that much, and those from the blank were mostly more negative than the measured ones. This layer's mean shift is negative from the blank and positive from the stack with no layer, so the calculation doesn't show which way it moves a threshold.", "threshold_shift_of_all_cells_V": {"mean": -0.151, "standard_error": 0.079, "cells": 128, "mean_from_the_stack_with_no_layer": 0.113}, "r2SCAN": {"vacuum_step_hafnia_less_silica_eV": -1.929, "slab_gap_eV": 3.778, "highest_filled_state_shares": {"O": 0.94, "Si": 0.04, "Hf": 0.0, "Lu": 0.02, "Sc": 0.0}, "lowest_empty_state_shares": {"O": 0.39, "Si": 0.0, "Hf": 0.61, "Lu": 0.0, "Sc": 0.0}, "threshold_shift_V": 0.429, "largest_force_left_eV_per_angstrom": 0.05, "dopants": {"Lu": {"effective_coordination_number": 5.53, "oxygen_bond_angstrom": 2.205, "share_of_its_oxygens_on_Si": 0.75, "share_of_its_oxygens_on_Hf": 0.42}, "Sc": {"effective_coordination_number": 5.21, "oxygen_bond_angstrom": 2.106, "share_of_its_oxygens_on_Si": 0.57, "share_of_its_oxygens_on_Hf": 0.57}}, "Si_O_Si_bridges": 38, "oxygens_on_one_Si": 20, "O_O_bonds": 0}, "structure_from_the_learned_potentials": {"cell_angstrom": [10.5, 10.5, 29.0], "elements": "O Si O O O O Si O O O Si O O O Si O O Si O Si O Si O O O Si O Si Si O Si Si O O O O Si O O O O O Si O O O O O Si Si Si Si O O O O O O O O Si O O Si Si Si O O Si O Si O O Hf O Hf Hf Hf Hf O Hf O Hf Hf O O Hf O Hf O Hf O Hf O O Hf O O O Hf O Hf O O O O O O O O O O Hf O O O O O O O O O O O Hf Hf Hf O Hf O O Hf O O O O Hf O Hf O Hf O O O Lu Lu Lu O O Sc Sc Lu O O O Sc O O O O O O Sc O", "tags": "01010000100110100100010101110100001000111101111011010101101111101001001111221122122112121211222211111221222112212122211112221221111212111222212111111111111111111111", "positions_angstrom": [[2.121, 7.28, 5.338], [6.344, 9.147, 10.005], [10.264, 1.556, 8.073], [4.098, 4.671, 13.677], [2.691, 8.242, 7.827], [8.355, 8.876, 6.892], [4.831, 10.38, 6.221], [0.05, 10.174, 6.112], [5.796, 1.806, 12.266], [6.27, 8.581, 8.46], [0.687, 0.964, 6.849], [2.54, 8.802, 11.419], [1.628, 2.814, 9.924], [10.127, 7.461, 5.709], [1.13, 8.069, 11.366], [0.096, 8.623, 8.124], [5.405, 4.219, 6.487], [5.706, 4.487, 9.89], [1.073, 3.748, 7.677], [0.381, 2.865, 8.832], [3.674, 9.359, 5.643], [8.532, 3.734, 10.661], [3.021, 3.514, 5.814], [7.628, 8.432, 10.627], [0.8, 4.905, 5.354], [3.355, 8.298, 16.609], [2.327, 7.704, 15.509], [0.566, 3.474, 14.71], [0.868, 6.426, 5.921], [4.496, 7.19, 16.891], [1.425, 3.586, 6.102], [3.498, 0.993, 8.444], [4.831, 1.484, 5.747], [4.603, 10.494, 7.814], [6.369, 0.275, 10.082], [6.742, 6.724, 6.73], [9.913, 8.779, 6.662], [4.023, 2.496, 8.046], [3.294, 0.871, 10.033], [1.296, 4.35, 15.92], [6.394, 5.921, 12.911], [7.334, 4.821, 10.077], [6.857, 8.356, 6.974], [0.847, 7.22, 12.772], [1.088, 10.149, 13.429], [9.695, 3.711, 9.556], [4.812, 5.02, 11.125], [1.055, 6.288, 7.54], [10.068, 7.418, 13.883], [4.827, 5.655, 12.622], [1.317, 7.613, 8.43], [0.091, 10.475, 12.186], [0.813, 2.128, 5.699], [0.833, 0.939, 11.165], [2.126, 0.716, 7.591], [1.082, 4.249, 13.415], [2.982, 1.995, 12.44], [6.137, 9.443, 5.978], [5.679, 2.884, 9.858], [1.189, 7.198, 9.998], [3.99, 8.609, 12.13], [9.318, 0.554, 12.981], [3.917, 9.792, 16.312], [5.452, 5.758, 7.101], [6.408, 1.721, 10.806], [3.242, 7.932, 6.309], [4.287, 6.706, 6.494], [1.002, 10.091, 16.079], [4.372, 2.923, 6.503], [5.309, 5.519, 8.707], [2.252, 1.729, 11.015], [3.902, 7.009, 12.708], [2.778, 1.333, 18.096], [7.84, 3.017, 16.087], [2.664, 3.287, 21.641], [4.414, 4.702, 22.127], [4.323, 5.669, 18.241], [9.531, 2.981, 19.581], [4.414, 9.949, 22.141], [6.168, 5.814, 21.847], [5.964, 8.655, 19.55], [9.663, 3.284, 21.645], [0.914, 4.699, 22.127], [4.705, 0.958, 17.313], [4.443, 4.379, 20.029], [2.664, 0.562, 21.845], [8.142, 5.609, 17.948], [4.413, 8.575, 23.612], [9.583, 8.097, 19.544], [7.91, 3.326, 23.6], [8.101, 0.394, 18.239], [4.797, 1.902, 19.281], [9.665, 2.033, 23.229], [2.663, 8.536, 21.657], [4.41, 3.33, 23.598], [0.915, 9.947, 22.141], [6.717, 3.323, 14.515], [7.689, 7.246, 19.086], [2.363, 6.215, 18.437], [2.38, 7.838, 19.743], [3.191, 3.993, 17.82], [7.916, 4.699, 22.131], [0.914, 6.134, 23.658], [7.948, 9.651, 19.97], [4.415, 0.89, 23.657], [6.161, 3.289, 21.643], [6.162, 8.537, 21.657], [6.567, 2.111, 17.437], [8.035, 4.491, 19.94], [0.915, 0.889, 23.659], [0.917, 3.328, 23.598], [8.644, 1.054, 16.218], [2.664, 7.28, 23.236], [4.52, 7.153, 19.611], [7.92, 6.133, 23.661], [9.664, 0.556, 21.85], [6.166, 0.562, 21.847], [9.258, 3.847, 17.746], [9.996, 6.586, 17.821], [2.278, 8.65, 17.864], [0.948, 9.519, 20.003], [9.665, 5.812, 21.843], [9.662, 8.533, 21.656], [4.414, 6.135, 23.656], [6.258, 3.232, 19.464], [7.913, 9.947, 22.143], [6.164, 2.037, 23.228], [9.412, 3.466, 14.781], [3.004, 2.91, 19.42], [9.99, 1.304, 18.674], [7.778, 1.865, 19.675], [2.665, 2.038, 23.227], [4.393, 9.698, 20.07], [2.663, 5.814, 21.842], [0.138, 6.507, 15.077], [0.661, 6.978, 20.141], [10.051, 0.378, 14.854], [7.914, 0.888, 23.662], [9.666, 7.28, 23.236], [0.914, 8.575, 23.612], [6.166, 7.282, 23.238], [9.616, 9.28, 17.882], [7.91, 8.574, 23.614], [4.32, 1.69, 15.419], [2.151, 5.814, 14.243], [7.796, 6.597, 11.43], [2.806, 0.262, 14.522], [6.192, 4.77, 18.088], [10.354, 9.065, 11.372], [1.015, 4.934, 17.793], [0.372, 8.086, 16.408], [1.11, 0.085, 18.143], [4.117, 9.604, 13.347], [9.731, 8.772, 14.735], [0.946, 1.9, 14.888], [4.771, 2.66, 13.656], [6.209, 10.019, 17.965], [8.73, 6.84, 13.27], [0.983, 3.724, 19.547], [7.833, 5.212, 16.014], [7.959, 2.249, 10.805], [5.081, 8.615, 10.926], [8.012, 4.904, 13.944], [8.8, 4.554, 12.016]]}, "structure_after_r2SCAN": {"cell_angstrom": [10.5, 10.5, 29.0], "elements": "O Si O O O O Si O O O Si O O O Si O O Si O Si O Si O O O Si O Si Si O Si Si O O O O Si O O O O O Si O O O O O Si Si Si Si O O O O O O O O Si O O Si Si Si O O Si O Si O O Hf O Hf Hf Hf Hf O Hf O Hf Hf O O Hf O Hf O Hf O Hf O O Hf O O O Hf O Hf O O O O O O O O O O Hf O O O O O O O O O O O Hf Hf Hf O Hf O O Hf O O O O Hf O Hf O Hf O O O Lu Lu Lu O O Sc Sc Lu O O O Sc O O O O O O Sc O", "tags": "01010000100110100100010101110100001000111101111011010101101111101001001111221122122112121211222211111221222112212122211112221221111212111222212111111111111111111111", "positions_angstrom": [[2.121, 7.28, 5.338], [6.425, 9.129, 9.986], [10.264, 1.556, 8.073], [4.224, 4.616, 13.664], [2.691, 8.242, 7.827], [8.355, 8.876, 6.892], [4.831, 10.38, 6.221], [0.05, 10.174, 6.112], [5.857, 1.799, 12.195], [6.27, 8.581, 8.46], [0.687, 0.964, 6.849], [2.627, 8.704, 11.315], [1.614, 2.808, 9.947], [10.127, 7.461, 5.709], [1.201, 8.001, 11.314], [0.096, 8.623, 8.124], [5.405, 4.219, 6.487], [5.744, 4.446, 9.842], [1.073, 3.748, 7.677], [0.381, 2.865, 8.832], [3.674, 9.359, 5.643], [8.568, 3.726, 10.617], [3.021, 3.514, 5.814], [7.748, 8.448, 10.559], [0.8, 4.905, 5.354], [3.617, 8.139, 16.456], [2.559, 7.49, 15.413], [0.689, 3.347, 14.565], [0.868, 6.426, 5.921], [4.79, 7.076, 16.781], [1.425, 3.586, 6.102], [3.498, 0.993, 8.444], [4.831, 1.484, 5.747], [4.603, 10.494, 7.814], [6.422, 0.25, 10.055], [6.742, 6.724, 6.73], [9.913, 8.779, 6.662], [4.023, 2.496, 8.046], [3.319, 0.872, 10.031], [1.452, 4.218, 15.76], [6.483, 5.865, 12.823], [7.358, 4.808, 10.06], [6.857, 8.356, 6.974], [0.926, 7.14, 12.703], [1.186, 10.032, 13.309], [9.692, 3.747, 9.485], [4.84, 4.881, 11.106], [1.055, 6.288, 7.54], [10.164, 7.322, 13.824], [4.922, 5.579, 12.566], [1.317, 7.613, 8.43], [0.148, 10.387, 12.107], [0.813, 2.128, 5.699], [0.862, 0.877, 11.103], [2.126, 0.716, 7.591], [1.181, 4.116, 13.258], [3.012, 1.894, 12.453], [6.137, 9.443, 5.978], [5.775, 2.845, 9.757], [1.207, 7.115, 9.967], [4.063, 8.512, 12.049], [9.393, 0.437, 12.947], [4.148, 9.638, 16.145], [5.452, 5.758, 7.101], [6.475, 1.705, 10.741], [3.242, 7.932, 6.309], [4.287, 6.706, 6.494], [1.242, 9.95, 15.925], [4.372, 2.923, 6.503], [5.309, 5.519, 8.707], [2.266, 1.705, 11.015], [3.968, 6.912, 12.615], [3.01, 1.172, 17.958], [8.004, 2.905, 15.986], [2.936, 3.056, 21.477], [4.687, 4.47, 21.963], [4.605, 5.484, 18.057], [9.79, 2.804, 19.408], [4.686, 9.718, 21.976], [6.441, 5.582, 21.682], [6.236, 8.443, 19.38], [9.935, 3.053, 21.481], [1.186, 4.468, 21.963], [4.937, 0.771, 17.178], [4.708, 4.186, 19.852], [2.936, 0.33, 21.68], [8.398, 5.451, 17.82], [4.685, 8.344, 23.448], [9.883, 7.903, 19.393], [8.182, 3.095, 23.435], [8.351, 0.205, 18.105], [5.026, 1.703, 19.155], [9.937, 1.802, 23.065], [2.936, 8.304, 21.493], [4.683, 3.098, 23.434], [1.187, 9.716, 21.976], [6.833, 3.272, 14.454], [7.944, 7.069, 18.952], [2.661, 6.055, 18.242], [2.683, 7.644, 19.572], [3.444, 3.816, 17.645], [8.188, 4.468, 21.966], [1.186, 5.902, 23.494], [8.219, 9.45, 19.822], [4.687, 0.659, 23.493], [6.433, 3.058, 21.479], [6.434, 8.306, 21.493], [6.752, 1.936, 17.312], [8.283, 4.297, 19.791], [1.187, 0.658, 23.494], [1.189, 3.097, 23.433], [8.82, 0.932, 16.13], [2.937, 7.049, 23.072], [4.81, 6.922, 19.466], [8.192, 5.902, 23.496], [9.936, 0.325, 21.685], [6.438, 0.331, 21.682], [9.467, 3.665, 17.586], [10.262, 6.414, 17.715], [2.545, 8.495, 17.717], [1.206, 9.315, 19.846], [9.938, 5.58, 21.678], [9.934, 8.302, 21.491], [4.686, 5.903, 23.492], [6.504, 3.018, 19.294], [8.185, 9.716, 21.978], [6.437, 1.806, 23.063], [9.536, 3.337, 14.656], [3.255, 2.745, 19.253], [10.262, 1.124, 18.538], [8.04, 1.675, 19.517], [2.937, 1.807, 23.062], [4.64, 9.458, 19.899], [2.935, 5.582, 21.678], [0.27, 6.384, 14.974], [0.966, 6.782, 19.979], [10.196, 0.245, 14.78], [8.187, 0.657, 23.498], [9.938, 7.048, 23.072], [1.187, 8.344, 23.448], [6.438, 7.051, 23.074], [9.883, 9.101, 17.729], [8.182, 8.342, 23.449], [4.498, 1.573, 15.336], [2.251, 5.705, 14.061], [7.902, 6.605, 11.36], [2.913, 0.217, 14.393], [6.464, 4.554, 17.902], [10.417, 8.982, 11.296], [1.289, 4.785, 17.65], [0.615, 7.934, 16.291], [1.372, -0.093, 18.0], [4.201, 9.502, 13.261], [9.88, 8.66, 14.701], [1.076, 1.779, 14.776], [4.91, 2.618, 13.646], [6.472, 9.834, 17.829], [8.803, 6.797, 13.227], [1.234, 3.585, 19.412], [8.057, 5.135, 15.897], [8.025, 2.232, 10.779], [5.2, 8.516, 10.9], [8.108, 4.837, 13.864], [8.896, 4.542, 11.952]]}, "run_times": ["melt and quench of 2 cells with the learned potential PET-MAD, 64 runs (164 atoms): 2,068 to 5,318 s each on 4 vCPUs (AMD EPYC, Intel Xeon).", "r²SCAN relaxation, 128 runs (164 atoms): 130 to 958 s each on 16 vCPUs (AMD EPYC, Intel Xeon).", "HSE06 single point, 4 runs (164 atoms): 495 to 709 s each on 16 vCPUs (AMD EPYC)."]}